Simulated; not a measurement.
{"formula": "CaPdCd", "space_group": "Pnma", "property": "electric field gradients and quadrupole couplings", "method": {"name": "r²SCAN", "program": "our DFT code", "known_error": "In our tests on 74 crystals, 83 quadrupole couplings of various elements lay typically 10% from the measured ones, and within 25% four times in five, though small ones can be far off."}, "notes": ["The gradients are for atoms at rest. Vzz is the tensor's principal value of largest size. A coupling is the size of eQVzz/h, for the isotope's tabulated quadrupole moment Q (Stone, IAEA, INDC(NDS)-0833, 2021).", "The gradient at Pd is what is left of large parts that cancel. In our repeats of gradients over 0.3 × 10²¹ V/m² that passed our other checks, our DFT code's and VASP's sizes differed by over a quarter at 3 of 36 sites of Pd and 12 of 55 of Pt."], "caution": "Some of these results are doubtful; see the notes after them.", "values": {"sites": {"Ca": {"Vzz_1e21_V_per_m2": 1.43, "asymmetry": 0.12, "Vzz_axis": "at 90° to its shortest bond (to Pd)", "isotope": "43Ca", "quadrupole_coupling_size_MHz": 1.41, "highest_NQR_line_MHz": 0.302}, "Pd": {"Vzz_1e21_V_per_m2": -5.4, "asymmetry": 0.85, "isotope": "105Pd", "quadrupole_coupling_size_MHz": 86.1, "highest_NQR_line_MHz": 23.3}, "Cd": {"Vzz_1e21_V_per_m2": -4.32, "asymmetry": 0.04}}}, "structure": {"cell": {"a": 7.307, "b": 4.294, "c": 8.534}, "sites": [["Ca", "4c", 0.0336, 0.25, 0.1792], ["Pd", "4c", 0.2624, 0.25, 0.8716], ["Cd", "4c", 0.1426, 0.25, 0.5631]], "relaxed_in": "r²SCAN", "starting_structure": "a calculated one from the Materials Project"}, "ground_state": {"method": "r²SCAN", "program": "our DFT code", "energy_above_hull_meV_per_atom": 0, "magnetic_order": "none"}, "notes_on_the_results": {"notes": ["Among the atoms of Ca, Vzz lies along 2 different directions.", "At Pd and Cd, a coarser mesh of k-points may change the gradient by up to a quarter, or by 0.04 × 10²¹ V/m² where it is small.", "Where the asymmetry is near 1, Vzz's sign and axis say little."]}, "run_times": {"this_property": ["Our DFT code, r²SCAN single point with electric field gradients (12 atoms, 720 k-points): 19 s on 16 vCPUs (AMD EPYC).", "Our DFT code, r²SCAN single point with electric field gradients (12 atoms, 320 k-points): 33 s on 4 vCPUs (AMD EPYC).", "Together these used 7.3 vCPU-minutes."]}}